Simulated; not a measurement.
{"formula": "Tl3PmEr2Se6", "space_group": "C2/m", "property": "relaxed structure and formation energy", "method": {"name": "r²SCAN+rVV10", "program": "our DFT code"}, "notes": ["A learned potential took the relaxation's first steps, and DFT finished it. No distortion of lower symmetry was looked for, except any that an order of spins or orbitals brings, so the crystal may be unstable against one.", "The values with spin–orbit coupling rest on a further run, with no atom moved. All the others leave it out. In our tests on six compounds, our DFT code and VASP differed by 0.01 eV per atom on average in the coupling's effect on the formation energy.", "The hull is built from a list of measured and predicted phases of these elements, in the same method. Most of those were relaxed by a learned potential and then loosely by DFT, which in a few left the potential's cell as it was.", "The density takes Pm's mass number as 145.", "A label such as Tl1 counts that element's sites, in the structure's order.", "The formation energy is relative to hcp Tl, double hcp Pm, hcp Er (taken without spin, though weak 5d moments would lower that metal by about 20 meV per atom in r²SCAN with 4f frozen) and trigonal Se.", "Our list of phases has no other structure of this formula, so none was compared.", "Pm and Er are calculated as trivalent, with their 4f electrons held in the core, so those moments and levels are left out. Their PAW files are pslibrary's, regenerated with an added f projector that was set by agreement with VASP.", "Holding 4f in the core leaves false steps in formation energy from one lanthanide to the next. The energy above the hull mostly cancels these steps. A frozen 4f shell overstates the lanthanides' contraction. In our r²SCAN tests against measured cells, insulators' volumes were typically 2% too large with Pr or Nd and 1 to 2% too small with Dy to Tm, against 0.5% too large with Y, La or Lu.", "Promethium has no stable isotope, so this crystal is radioactive.", "The gap in r²SCAN+rVV10 is typically 20 to 30% too narrow, by our tests.", "Its values with spin–orbit coupling are our DFT code's without it, plus the changes that VASP finds in r²SCAN, since our DFT code can't add it with our PAW files that hold 4f electrons in the core."], "structure": {"cell": {"a": 7.179, "b": 12.428, "c": 8.053, "beta": 107.28}, "sites": [["Tl", "2a", 0, 0, 0], ["Tl", "4g", 0, 0.3359, 0], ["Pm", "2d", 0, 0.5, 0.5], ["Er", "4h", 0, 0.1669, 0.5], ["Se", "4i", 0.2253, 0, 0.7047], ["Se", "8j", 0.2404, 0.3286, 0.7073]], "relaxed_in": "r²SCAN+rVV10", "before_relaxation": {"source": "a calculated one from the Alexandria database", "space_group": "C2/m", "cell": {"a": 7.277, "b": 12.602, "c": 8.141, "beta": 107.33}, "sites": [["Tl", "2a", 0, 0, 0], ["Tl", "4g", 0, 0.3352, 0], ["Pm", "2d", 0, 0.5, 0.5], ["Er", "4h", 0, 0.1668, 0.5], ["Se", "4i", 0.2258, 0, 0.7034], ["Se", "8j", 0.2394, 0.329, 0.7053]]}}, "values": {"formation_energy_eV_per_atom": -1.595, "energy_above_hull_meV_per_atom": 3, "band_gap_eV": 1.42, "gap_is_direct": false, "least_direct_gap_eV": 1.82, "density_g_per_cm3": 7.58, "volume_Å3_per_atom": 28.58, "magnetic_order_without_4f_moments": "none", "formation_energy_with_spin_orbit_eV_per_atom": -1.561, "band_gap_with_spin_orbit_eV": 1.35, "least_direct_gap_with_spin_orbit_eV": 1.63, "dimensions_of_bonding": 3, "is_polar": false, "nearest_neighbours_Å": {"Er–Se": 2.84, "Pm–Se": 2.92, "Tl–Se": 3.25}, "neighbours": {"Tl1": "6 Se (2 at 3.25 and 4 at 3.31 Å) [TlSe₆ octahedron, angles 77 to 103°]", "Tl2": "6 Se (2 at 3.26, 2 at 3.30 and 2 at 3.31 Å) [TlSe₆ octahedron, angles 77 to 104°]", "Pm": "6 Se (2 at 2.92 and 4 at 2.93 Å) [PmSe₆ octahedron, angles 87 to 93°]", "Er": "6 Se (4 at 2.84 and 2 at 2.85 Å) [ErSe₆ octahedron]", "Se1": "2 Er at 2.84 Å, 1 Pm at 2.92 Å and 3 Tl (1 at 3.25 and 2 at 3.30 Å)", "Se2": "2 Er at 2.84 and 2.85 Å, 1 Pm at 2.93 Å and 3 Tl (1 at 3.26 and 2 at 3.31 Å)"}, "lowest_mixture_of_other_formulas": [{"formula": "TlErSe2", "space_group": "R-3m", "share_of_atoms": 0.667, "formation_energy_eV_per_atom": -1.601, "structure_is_from": "the Materials Project"}, {"formula": "TlPmSe2", "space_group": "R-3m", "share_of_atoms": 0.333, "formation_energy_eV_per_atom": -1.593, "structure_is_by_analogy": true}], "energy_above_that_mixture_meV_per_atom": 3}, "notes_on_the_results": {"notes": ["Through its 6 Se, each Tl shares edges with 6 Tl, 2 Pm and 4 Er, and corners with 2 Pm and 4 Er. Through its 6 Se, Pm shares edges with 6 Tl and 6 Er, and corners with 6 Tl. Through its 6 Se, Er shares edges with 6 Tl, 3 Pm and 3 Er, and corners with 6 Tl.", "No moments survive from a start with parallel spins.", "The band gap is indirect, from the zone-boundary point k = (0, 0, 0.5) to a point near k = (0.55, 0.36, −0.44). The least direct gap lies at the zone-boundary point k = (0, 0, 0.5). Here k is in the reciprocal axes of the conventional cell.", "In VASP's r²SCAN, the gap with spin–orbit coupling is 1.41 eV, against 1.47 eV without it."], "on_the_method": {"known_error": "On compounds with a large volume per atom in our tests, it missed measured formation enthalpies by 0.06 eV per atom and volumes by 1.7% on average. Its competing phases and elements may have used any of our builds. Put on one zero, their energies agreed within 0.13 meV per atom in nine of ten, but about one magnetic run in fifty ended in another state."}}, "run_times": {"relaxation_and_ground_state": ["The learned potential PET-OMat, first guess at the structure, which DFT may not use (12 atoms): 11 s on 4 vCPUs (AMD EPYC).", "Our DFT code, r²SCAN+rVV10 single point (12 atoms, 24 k-points, spin-polarised): 21 s on 4 vCPUs (Intel Xeon).", "Our DFT code, r²SCAN+rVV10 relaxation, 2 runs (12 atoms): 15 s (24 k-points, 6 steps) and 16 s (108 k-points, 3 steps) on 16 vCPUs (Intel Xeon).", "Our DFT code, r²SCAN+rVV10 single point with band energies, 3 runs (12 atoms, 30 k-points): from 10 s (bands at 44 k-points) to 13 s (bands at 77 k-points) on 16 vCPUs (Intel Xeon), summing to 34 s.", "Our DFT code, r²SCAN+rVV10 single point with band energies (12 atoms, 30 k-points, bands at 17 k-points): 16 s on 4 vCPUs (Intel Xeon)."]}}